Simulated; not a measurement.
{"formula": "ErNi4B", "space_group": "P6/mmm", "property": "surface energy and work function", "of": {"face": "(1 0 -1 1)", "terminations": ["Ni, with Ni at 0.15 Å and 2 Ni at 0.45 Å beneath it as cut", "Er, with Ni at 0.60 Å beneath it as cut"]}, "method": {"name": "r²SCAN on a slab", "program": "our DFT code", "known_error": "In our r²SCAN tests, work functions were 0.2 eV too low on average and up to 0.7 (37 faces of 16 crystals), and five elements' mean surface energies within 21% of measurement; compounds' are untested."}, "notes": ["The slab has no spin, so any moment that Ni would take up at the face is left out.", "The surface stress is rough: in our test on one face of a metal, it went from 0.8 to 1.9 N/m with the mesh and the thickness.", "The cut breaks 30.3 Er–Ni (2.83 to 3.17 Å), 25.2 Ni–Ni (2.45 to 2.83 Å), 7.6 Er–B (2.83 Å), 5.0 Ni–B (2.02 Å) and 2.5 Er–Er (3.44 Å) bonds per nm², for the two new faces together.", "The slab's two sides differ, so its energy and stress are their means, and any pair of numbers is in the order of the terminations.", "The slab is bare and stoichiometric. A learned potential (PET-OMat) chose its cut and starting positions, from which r²SCAN relaxed it, with its middle held. A reconstruction may have been missed, and no other thickness was tried.", "The remaining notes are on the crystal's structure and ground state.", "Er is calculated as trivalent, with its 4f electrons held in the core, so their moment and levels are left out. Its PAW file is pslibrary's, regenerated with an added f projector that was set by agreement with VASP."], "structure": {"cell": {"a": 4.905, "c": 6.877}, "sites": [["Er", "1a", 0, 0, 0], ["Er", "1b", 0, 0, 0.5], ["Ni", "2c", "1/3", "2/3", 0], ["Ni", "6i", 0.5, 0, 0.2911], ["B", "2d", "1/3", "2/3", 0.5]], "relaxed_in": "r²SCAN", "starting_structure": "a calculated one from the Materials Project", "slab": {"atoms": 36, "thickness_A": 10.8, "surface_cell": {"a": 4.9, "b": 8.45, "gamma": 73.1}}}, "values": {"mean_surface_energy_J_per_m2": 2.27, "work_function_eV": [4.59, 3.36], "mean_tensile_surface_stress_averaged_over_directions_N_per_m": 1.6, "outer_atoms_move_out_from_slab_middle_A": [{"Ni": -0.21}, {"Er": -0.09}]}, "ground_state": {"method": "r²SCAN", "program": "our DFT code", "energy_above_hull_meV_per_atom": 0, "magnetic_order_without_4f_moments": "none"}, "notes_on_the_results": {"notes": ["Another cut of this face gives 2.24 J/m²."]}, "run_times": {"this_property": ["The learned potential PET-OMat, first guess at the structure, which DFT may not use (12 atoms): 15 s on 4 vCPUs (AMD EPYC).", "The learned potential PET-OMat, screening and relaxations of candidate slabs, 3 runs (at most 112 atoms): from 48 s (1 face) to 2.0 min (12 faces) on 16 vCPUs (AMD EPYC), summing to 4.4 min.", "Our DFT code, r²SCAN relaxation in a fixed cell, 4 runs (cell with vacuum): from 22 s (24 atoms, 64 k-points, 4 steps) to 2.4 min (72 atoms, 20 k-points, 5 steps) on 16 vCPUs, summing to 5.5 min.", "Our DFT code, r²SCAN single point, 6 runs: from 23 s (24 atoms, 144 k-points, cell with vacuum) to 3.4 min (72 atoms, 42 k-points, cell with vacuum) on 16 vCPUs (Intel Xeon), summing to 14 min.", "Our DFT code, r²SCAN single point, 2 runs (12 atoms): 56 s (1,440 k-points) and 4.4 min (1,512 k-points) on 4 vCPUs (Intel Xeon).", "Together these used 6.6 vCPU-hours.", "These runs were for 4 cuts of its faces together."]}}